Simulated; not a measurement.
{"material": "amorphous Sm₁O₁.₀₉N₀.₂₇ on monolayer MoSe₂", "family": "amorphous insulators on monolayer channels", "design": {"channel": "MoSe2", "host": "Sm", "guest": null, "share": 0.2, "nitrogen": 0.2}, "what": "one periodic stack of amorphous Sm₁O₁.₀₉N₀.₂₇ and monolayer MoSe₂, with two interfaces", "formula": "Mo12Sm48H8N14O55Se24", "method": "A stack is periodic, with one perfect trigonal prismatic sheet of 12 formula units between the two faces of a film of the insulator. The film was melted and quenched alone by the learned potential PET-MAD, with every mass set to 25 u, and four hydrogens on each face, which extra anions balance (two H₂O in an oxide). Restraints kept it within 21 Å, the anions apart, and each hydrogen on an anion near its face. That potential, with D3's dispersion, laid the sheet on the film and set the stack's height. Then r²SCAN+rVV10 relaxed its atoms for up to about eight steps at Γ, and r²SCAN at one other k-point lined up the sheet and the film's middle by the potentials at their atoms. The insulator's edges are medians over 6 cells of the glass alone, which PET-MAD quenched and r²SCAN relaxed. They are from PBE0 with 1/ε∞ of exact exchange, in one snapshot of PET-MAD's zero-point and 300 K vibrations. The sheet is cut from the 2H crystal, as r²SCAN+rVV10 relaxes that. Its edges are the free sheet's in HSE06, each moved as spin–orbit coupling moves r²SCAN's. The code is our DFT code, but for the crystal, the spin–orbit shifts and the glass's ε∞, which are VASP's.", "check_against_measurements": {"summary": "This method failed its check, against 20 barriers for holes by photoemission on MoS₂ and WS₂ of one or more layers. A change of insulator was 1.31 eV off (root mean square), where 0.5 was allowed and predicting no change gives 1.28. The values were 1.0 eV off, and the worst, one each of TiO₂ and ZnO, 2.5 eV. Three changes of channel on silica were 0.95 eV off, against 0.57. Six conduction edges by internal photoemission were from 0.4 eV too low to 1.4 eV too high. These figures are from before hydrogen was tethered to the anions in the melt. The channel's gap, which the barrier for electrons subtracts, is unchecked, as are the density, the permittivity and the bonds.", "properties": {}}, "known_limit": "Where our DFT code holds a lanthanide's 4f shell in the core, it uses pslibrary's PAW files with an added f projector. That projector was set by agreement with VASP, so a repeat in VASP isn't wholly independent.", "caveats": ["The barriers rest on the dipoles of the film's faces, which the potential and the assumed amount of hydrogen set, and the standard errors leave that out. The potential feels no long-range field, and nothing keeps a film unpolarised. So a stack's barriers are for the film's middle, between faces whose own can differ by 2 eV. An insulator that is grown on a sheet may meet it quite differently, and its screening of the sheet's gap isn't included.", "A stack has a gap if r²SCAN gives it over 0.3 eV at its one k-point. The others are averaged in, and the mean is unsound if they are the majority.", "The learned potential treated Sm as Y. DFT has Sm with its 4f shell in the core, so the edges leave out any 4f levels.", "By our own rule, a cell is partly crystallised if its cations' strongest Bragg peak is over half a perfect crystal's. Glassy ones have 0.15 to 0.4 of it, and some lie between.", "The hybrid's gaps of these glasses can miss those of real films by about 2 eV either way. Silica's is 9.9 eV against a measured 8.9 (Afanas'ev and Stesmans, 2000).", "The quick quench leaves defects in some films, such as molecules of water, or silicon with under four anions."], "this_stack": {"electron_barrier_ev": 2.291, "hole_barrier_ev": -0.684, "r2scan_gap_at_one_k_point_ev": 0.308}, "mean_of_all_stacks": {"electron_barrier_ev": null, "hole_barrier_ev": null, "percent_with_a_gap": 31.25}, "partly_crystallised": false, "strongest_bragg_peak_of_the_cations": 0.245, "closest_pair_across_without_hydrogen": {"atoms": "Se–N", "angstrom": 2.88}, "hydrogens_on_no_anion": 0, "quench_ps": 14.4, "structure_from_learned_potential": {"lattice_angstrom": [[11.46, 0.0, 0.0], [-5.73, 9.924, 0.0], [0.0, 0.0, 24.79]], "sites_fractional": [["Mo", 0.1968, 0.681, 0.0447], ["Se", 0.8649, 0.3481, 0.9774], ["Se", 0.8628, 0.3463, 0.1118], ["Mo", 0.3645, 0.0148, 0.0431], ["Se", 0.0306, 0.6799, 0.9774], ["Se", 0.0311, 0.6814, 0.1119], ["Mo", 0.1975, 0.178, 0.0441], ["Se", 0.8642, 0.8446, 0.9781], ["Se", 0.865, 0.848, 0.1114], ["Mo", 0.3607, 0.5093, 0.0463], ["Se", 0.0308, 0.1806, 0.9784], ["Se", 0.0297, 0.1783, 0.1105], ["Mo", 0.5312, 0.8478, 0.0442], ["Se", 0.1952, 0.5131, 0.9794], ["Se", 0.195, 0.5135, 0.1122], ["Mo", 0.5315, 0.3465, 0.0444], ["Se", 0.1966, 0.0121, 0.9763], ["Se", 0.1982, 0.0127, 0.1111], ["Mo", 0.6979, 0.6798, 0.0455], ["Se", 0.3645, 0.345, 0.9787], ["Se", 0.3633, 0.3426, 0.1116], ["Mo", 0.8631, 0.0122, 0.0438], ["Se", 0.5254, 0.6744, 0.9812], ["Se", 0.5302, 0.6807, 0.1117], ["Mo", 0.6977, 0.1811, 0.0437], ["Se", 0.3642, 0.8461, 0.9772], ["Se", 0.3662, 0.8499, 0.1094], ["Mo", 0.865, 0.5142, 0.0449], ["Se", 0.5321, 0.1818, 0.9763], ["Se", 0.5312, 0.1798, 0.1103], ["Mo", 0.0315, 0.8469, 0.0443], ["Se", 0.6986, 0.5149, 0.9781], ["Se", 0.6975, 0.513, 0.1117], ["Mo", 0.0294, 0.3467, 0.0452], ["Se", 0.697, 0.0136, 0.9773], ["Se", 0.6984, 0.0154, 0.1097], ["O", 0.9197, 0.7899, 0.4508], ["O", 0.3504, 0.668, 0.319], ["Sm", 0.6757, 0.3682, 0.5135], ["O", 0.0834, 0.5167, 0.2615], ["O", 0.3181, 0.0346, 0.4518], ["Sm", 0.485, 0.0966, 0.3916], ["O", 0.8929, 0.1471, 0.8109], ["Sm", 0.3638, 0.4934, 0.4967], ["Sm", 0.1293, 0.8964, 0.4002], ["O", 0.0204, 0.2949, 0.6823], ["O", 0.4698, 0.2581, 0.3386], ["Sm", 0.1833, 0.7157, 0.3018], ["Sm", 0.7593, 0.0096, 0.313], ["O", 0.7053, 0.5658, 0.3984], ["Sm", 0.3485, 0.1164, 0.7193], ["Sm", 0.8693, 0.3716, 0.2728], ["Sm", 0.7986, 0.6086, 0.3132], ["O", 0.2133, 0.2953, 0.4607], ["O", 0.2428, 0.7119, 0.749], ["O", 0.6606, 0.209, 0.256], ["O", 0.3813, 0.1321, 0.81], ["Sm", 0.6156, 0.2586, 0.801], ["Sm", 0.4754, 0.7865, 0.3865], ["Sm", 0.5682, 0.3314, 0.251], ["O", 0.2133, 0.2518, 0.574], ["N", 0.6629, 0.8023, 0.3523], ["Sm", 0.5202, 0.6868, 0.2698], ["Sm", 0.091, 0.1666, 0.736], ["Sm", 0.1779, 0.747, 0.6559], ["O", 0.3118, 0.6573, 0.5135], ["N", 0.8809, 0.1218, 0.4463], ["O", 0.5755, 0.5267, 0.2914], ["O", 0.0546, 0.3754, 0.56], ["N", 0.6185, 0.9028, 0.242], ["N", 0.1603, 0.1846, 0.8256], ["Sm", 0.4668, 0.8835, 0.7254], ["O", 0.6628, 0.3441, 0.6093], ["N", 0.1239, 0.9894, 0.7401], ["O", 0.4762, 0.5993, 0.4269], ["O", 0.2615, 0.6235, 0.6335], ["O", 0.1567, 0.813, 0.5726], ["O", 0.3941, 0.1396, 0.2337], ["Sm", 0.9112, 0.589, 0.424], ["O", 0.282, 0.8213, 0.2281], ["O", 0.6902, 0.1909, 0.5402], ["Sm", 0.7144, 0.7463, 0.4352], ["N", 0.9409, 0.8873, 0.6235], ["O", 0.8506, 0.0934, 0.5697], ["Sm", 0.4581, 0.364, 0.6089], ["O", 0.0974, 0.0182, 0.5232], ["O", 0.3821, 0.1441, 0.5767], ["O", 0.3116, 0.4697, 0.8717], ["Sm", 0.557, 0.6323, 0.7216], ["N", 0.9449, 0.2412, 0.3235], ["Sm", 0.7386, 0.4556, 0.6848], ["O", 0.4047, 0.5157, 0.5872], ["O", 0.632, 0.0505, 0.7708], ["O", 0.087, 0.4552, 0.8133], ["Sm", 0.9627, 0.7828, 0.5395], ["O", 0.5099, 0.7616, 0.7853], ["Sm", 0.3043, 0.1809, 0.5001], ["Sm", 0.7407, 0.9295, 0.7892], ["Sm", 0.1594, 0.9891, 0.8252], ["Sm", 0.017, 0.5877, 0.7731], ["O", 0.6462, 0.8031, 0.5193], ["O", 0.497, 0.9344, 0.4481], ["O", 0.5598, 0.2691, 0.7191], ["Sm", 0.8503, 0.276, 0.597], ["Sm", 0.9339, 0.8143, 0.7099], ["Sm", 0.3017, 0.5903, 0.7992], ["Sm", 0.7881, 0.9531, 0.6354], ["O", 0.8192, 0.3845, 0.7593], ["N", 0.8789, 0.5526, 0.5194], ["O", 0.355, 0.5171, 0.2221], ["N", 0.6121, 0.4359, 0.8326], ["N", 0.7495, 0.7399, 0.7648], ["O", 0.7206, 0.1299, 0.6574], ["Sm", 0.7717, 0.6481, 0.8375], ["O", 0.0022, 0.4519, 0.4394], ["N", 0.3018, 0.9467, 0.3339], ["O", 0.0091, 0.7192, 0.3459], ["O", 0.5733, 0.8044, 0.6678], ["Sm", 0.8337, 0.2095, 0.7332], ["Sm", 0.1635, 0.0462, 0.61], ["O", 0.3683, 0.467, 0.7605], ["Sm", 0.4749, 0.005, 0.2617], ["Sm", 0.1947, 0.4049, 0.6274], ["O", 0.6562, 0.2638, 0.4362], ["O", 0.0923, 0.0416, 0.3597], ["O", 0.2674, 0.3361, 0.3393], ["Sm", 0.2646, 0.1271, 0.3003], ["O", 0.4875, 0.3864, 0.5138], ["O", 0.6017, 0.5234, 0.6644], ["O", 0.8352, 0.4446, 0.3481], ["Sm", 0.4846, 0.4466, 0.369], ["Sm", 0.0817, 0.5567, 0.5131], ["O", 0.8693, 0.0163, 0.7176], ["N", 0.9625, 0.6346, 0.6924], ["O", 0.4902, 0.9271, 0.5634], ["Sm", 0.173, 0.3909, 0.2753], ["Sm", 0.459, 0.7286, 0.586], ["O", 0.5882, 0.0149, 0.3432], ["Sm", 0.0559, 0.2835, 0.86], ["Sm", 0.531, 0.0989, 0.6129], ["Sm", 0.0735, 0.2047, 0.3865], ["N", 0.674, 0.8021, 0.8762], ["Sm", 0.3879, 0.3466, 0.8266], ["Sm", 0.3209, 0.87, 0.5036], ["O", 0.7828, 0.4965, 0.2435], ["O", 0.2684, 0.2341, 0.6745], ["O", 0.1355, 0.7397, 0.4569], ["Sm", 0.842, 0.279, 0.4021], ["Sm", 0.0256, 0.1751, 0.5173], ["O", 0.1574, 0.2019, 0.2407], ["O", 0.9884, 0.7347, 0.8213], ["N", 0.3621, 0.9609, 0.6728], ["Sm", 0.6817, 0.0118, 0.5008], ["H", 0.3674, 0.4696, 0.1927], ["H", 0.1373, 0.168, 0.2045], ["H", 0.6519, 0.927, 0.2033], ["H", 0.2706, 0.7634, 0.1982], ["H", 0.6934, 0.8851, 0.8988], ["H", 0.3318, 0.4971, 0.9088], ["H", 0.6481, 0.7327, 0.9065], ["H", 0.5842, 0.7706, 0.8559]]}, "structure_after_r2scan": {"lattice_angstrom": [[11.46, 0.0, 0.0], [-5.73, 9.924, 0.0], [0.0, 0.0, 24.79]], "sites_fractional": [["Mo", 0.1827, 0.6137, 0.0456], ["Se", 0.8509, 0.2837, 0.9779], ["Se", 0.8485, 0.2789, 0.1135], ["Mo", 0.3507, 0.9463, 0.0435], ["Se", 0.0161, 0.6118, 0.9779], ["Se", 0.0177, 0.616, 0.1134], ["Mo", 0.1848, 0.113, 0.0444], ["Se", 0.8495, 0.7763, 0.9766], ["Se", 0.8509, 0.7802, 0.1115], ["Mo", 0.3471, 0.4418, 0.0468], ["Se", 0.0178, 0.1133, 0.9772], ["Se", 0.0143, 0.1081, 0.111], ["Mo", 0.5178, 0.7804, 0.0432], ["Se", 0.1801, 0.4447, 0.9811], ["Se", 0.1799, 0.4447, 0.1133], ["Mo", 0.5168, 0.2801, 0.0443], ["Se", 0.1836, 0.9462, 0.9769], ["Se", 0.1851, 0.9464, 0.1115], ["Mo", 0.6847, 0.6098, 0.0453], ["Se", 0.3506, 0.2805, 0.977], ["Se", 0.3498, 0.2763, 0.1128], ["Mo", 0.8502, 0.9451, 0.0428], ["Se", 0.5129, 0.6047, 0.9814], ["Se", 0.5193, 0.6157, 0.1117], ["Mo", 0.6839, 0.1161, 0.0441], ["Se", 0.3488, 0.7776, 0.9764], ["Se", 0.355, 0.7813, 0.1101], ["Mo", 0.85, 0.4476, 0.0466], ["Se", 0.5175, 0.115, 0.9762], ["Se", 0.516, 0.1115, 0.1115], ["Mo", 0.0173, 0.7795, 0.0443], ["Se", 0.6843, 0.4454, 0.977], ["Se", 0.6807, 0.4441, 0.1131], ["Mo", 0.0137, 0.2772, 0.0461], ["Se", 0.6849, 0.952, 0.9777], ["Se", 0.6852, 0.947, 0.1088], ["O", 0.9266, 0.8119, 0.4503], ["O", 0.348, 0.6754, 0.3062], ["Sm", 0.6794, 0.391, 0.5115], ["O", 0.0901, 0.5474, 0.2439], ["O", 0.3248, 0.0607, 0.4442], ["Sm", 0.4917, 0.1228, 0.3833], ["O", 0.8578, 0.1571, 0.8404], ["Sm", 0.3724, 0.5301, 0.4955], ["Sm", 0.1277, 0.9224, 0.3997], ["O", 0.0167, 0.2823, 0.6783], ["O", 0.4748, 0.2788, 0.3259], ["Sm", 0.184, 0.7419, 0.2948], ["Sm", 0.778, 0.0327, 0.3018], ["O", 0.7126, 0.5989, 0.3951], ["Sm", 0.3625, 0.1284, 0.7289], ["Sm", 0.8699, 0.4023, 0.2605], ["Sm", 0.8051, 0.6527, 0.3072], ["O", 0.2192, 0.328, 0.4578], ["O", 0.2422, 0.7399, 0.7587], ["O", 0.6605, 0.243, 0.2358], ["O", 0.385, 0.1289, 0.8247], ["Sm", 0.6234, 0.2595, 0.8263], ["Sm", 0.48, 0.8139, 0.3751], ["Sm", 0.5612, 0.3708, 0.2384], ["O", 0.229, 0.273, 0.5747], ["N", 0.669, 0.8211, 0.338], ["Sm", 0.5259, 0.703, 0.2574], ["Sm", 0.1168, 0.1911, 0.7392], ["Sm", 0.1841, 0.7574, 0.6589], ["O", 0.3225, 0.693, 0.523], ["N", 0.8838, 0.1339, 0.4422], ["O", 0.5793, 0.5501, 0.2912], ["O", 0.0776, 0.4113, 0.5644], ["N", 0.6263, 0.9267, 0.2293], ["N", 0.1601, 0.1939, 0.8327], ["Sm", 0.4693, 0.898, 0.7286], ["O", 0.6613, 0.3591, 0.6137], ["N", 0.1362, 0.0011, 0.7484], ["O", 0.4823, 0.6375, 0.4217], ["O", 0.3082, 0.6554, 0.6581], ["O", 0.1536, 0.8286, 0.5742], ["O", 0.387, 0.1618, 0.2193], ["Sm", 0.9121, 0.6069, 0.4198], ["O", 0.2776, 0.8457, 0.2159], ["O", 0.7087, 0.2234, 0.5395], ["Sm", 0.7261, 0.7867, 0.4302], ["N", 0.9544, 0.9199, 0.632], ["O", 0.8562, 0.1273, 0.5736], ["Sm", 0.4693, 0.3845, 0.6076], ["O", 0.1031, 0.0377, 0.5212], ["O", 0.3994, 0.157, 0.567], ["O", 0.3134, 0.4886, 0.8692], ["Sm", 0.5634, 0.6535, 0.7185], ["N", 0.9572, 0.2759, 0.3153], ["Sm", 0.7313, 0.4535, 0.6973], ["O", 0.4176, 0.5421, 0.5878], ["O", 0.6311, 0.0701, 0.7771], ["O", 0.0707, 0.4194, 0.7969], ["Sm", 0.9508, 0.8014, 0.5431], ["O", 0.5056, 0.7667, 0.7875], ["Sm", 0.3133, 0.2095, 0.4956], ["Sm", 0.7367, 0.9478, 0.8039], ["Sm", 0.1603, 0.9916, 0.8363], ["Sm", 0.0184, 0.606, 0.7836], ["O", 0.6604, 0.8202, 0.5186], ["O", 0.5073, 0.9593, 0.4427], ["O", 0.5489, 0.3241, 0.7539], ["Sm", 0.8665, 0.322, 0.602], ["Sm", 0.937, 0.8253, 0.7164], ["Sm", 0.2923, 0.5863, 0.7911], ["Sm", 0.8274, 0.0169, 0.6493], ["O", 0.8137, 0.4057, 0.7806], ["N", 0.8849, 0.5756, 0.5206], ["O", 0.3843, 0.4921, 0.2172], ["N", 0.6057, 0.4383, 0.8661], ["N", 0.7455, 0.7386, 0.7729], ["O", 0.7387, 0.1976, 0.6719], ["Sm", 0.7696, 0.6586, 0.8507], ["O", 0.0053, 0.4664, 0.436], ["N", 0.311, 0.971, 0.3244], ["O", 0.0165, 0.7465, 0.3429], ["O", 0.6079, 0.8537, 0.6726], ["Sm", 0.8626, 0.2477, 0.7503], ["Sm", 0.1832, 0.0577, 0.6109], ["O", 0.368, 0.4655, 0.7531], ["Sm", 0.4793, 0.0349, 0.2499], ["Sm", 0.2121, 0.4269, 0.6325], ["O", 0.6622, 0.3039, 0.4294], ["O", 0.0737, 0.0506, 0.3475], ["O", 0.2725, 0.3499, 0.3339], ["Sm", 0.2596, 0.1485, 0.2905], ["O", 0.495, 0.4198, 0.5099], ["O", 0.6222, 0.5478, 0.6636], ["O", 0.8382, 0.4734, 0.3387], ["Sm", 0.4896, 0.464, 0.3693], ["Sm", 0.0886, 0.5826, 0.5106], ["O", 0.8849, 0.0472, 0.7391], ["N", 0.9638, 0.637, 0.7001], ["O", 0.5092, 0.9532, 0.5616], ["Sm", 0.1802, 0.4228, 0.2711], ["Sm", 0.4967, 0.7629, 0.5892], ["O", 0.6097, 0.0508, 0.3337], ["Sm", 0.0602, 0.294, 0.8701], ["Sm", 0.5456, 0.1201, 0.6138], ["Sm", 0.076, 0.2256, 0.3826], ["N", 0.6242, 0.7632, 0.8775], ["Sm", 0.4014, 0.3539, 0.8251], ["Sm", 0.3314, 0.9015, 0.5042], ["O", 0.7866, 0.54, 0.2334], ["O", 0.2907, 0.2425, 0.6747], ["O", 0.149, 0.7615, 0.4514], ["Sm", 0.8418, 0.2967, 0.3943], ["Sm", 0.033, 0.1998, 0.519], ["O", 0.1512, 0.2293, 0.2292], ["O", 0.9935, 0.753, 0.836], ["N", 0.3649, 0.9795, 0.6715], ["Sm", 0.6915, 0.0361, 0.4997], ["H", 0.3336, 0.4206, 0.1923], ["H", 0.0884, 0.1715, 0.2022], ["H", 0.6759, 0.9945, 0.199], ["H", 0.2538, 0.7676, 0.194], ["H", 0.618, 0.8311, 0.9026], ["H", 0.3619, 0.5331, 0.9016], ["H", 0.5801, 0.6769, 0.8996], ["H", 0.5576, 0.7455, 0.8445]]}, "definitions": "The barrier for holes is the channel's valence edge less the insulator's, and that for electrons is the insulator's conduction edge less the channel's. By our own rule, the glass's valence edge passes over one filled level for every 20 anions, which in oxides usually puts it 0.2 to 0.7 eV under the highest, and with nitrogen can put it further. Its conduction edge passes over up to as many empty levels that are spread over fewer than ten atoms.", "notes_on_the_results": {"why_null": "Most of this design's stacks have no gap, so charge can cross their interfaces and pin the line-up. The mean barriers are left null, as are those of each stack with no gap."}, "run_times": ["r²SCAN and HSE06 on the channel in our DFT code, 2 runs (3 to 12 atoms): 10 to 58 s each on 16 vCPUs (AMD EPYC).", "melt, quench and vibrations of the glass with PET-MAD, 6 runs (97 atoms): 1,543 to 2,017 s each on 4 vCPUs (AMD EPYC).", "r²SCAN relaxation of the glass in our DFT code, 6 runs (97 atoms): 235 to 1,047 s each on 16 vCPUs (AMD EPYC, Intel Xeon).", "levels of the glass in our DFT code, once with HSE06 and twice with dielectric-dependent PBE0, 6 runs (97 atoms): 273 to 784 s each on 16 vCPUs (AMD EPYC, Intel Xeon).", "melt and quench of the film with PET-MAD, 16 runs (125 atoms): 688 to 2,457 s each on 4 vCPUs (AMD EPYC, Intel Xeon).", "relaxation of the sheet on the film with PET-MAD and D3, 16 runs (161 atoms): 268 to 718 s each on 4 vCPUs (AMD EPYC).", "r²SCAN+rVV10 relaxation of the stack in our DFT code, 16 runs (161 atoms): 120 to 409 s each on 16 vCPUs (AMD EPYC, Intel Xeon)."]}